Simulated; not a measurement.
{"formula": "Cs6GaSb3", "space_group": "P2_1/m", "property": "pair of antisites", "of": {"defect": "Cs and Sb on each other's sites", "ends_as": "another defect, in which an exchanged atom lies far from the site that it was given", "charge": 0}, "method": {"name": "r²SCAN+rVV10 supercell, relaxed in a fixed cell", "program": "dft", "known_error": "It wasn't checked against measurement; in our tests larger cells changed it by up to 0.52 eV, and may change it by more where the two atoms aren't neighbours or leave their sites."}, "notes": ["Two nearby atoms of unlike elements, from among Cs, Ga and Sb, were exchanged in a supercell of 60 atoms that repeats every 10.8 Å, and all atoms were relaxed in the fixed cell.", "Only the neutral defect was calculated, though in a crystal with a gap a charged one may cost less.", "An element's sites are numbered in the order in which the structure lists them.", "The values leave out spin–orbit coupling.", "The remaining notes are on the crystal's structure and ground state.", "Without spin–orbit coupling, a narrow gap in r²SCAN+rVV10 of a compound of Sb, Te, Hg or Tl can be too wide as well as too narrow."], "structure": {"cell": {"a": 10.785, "b": 6.456, "c": 12.675, "beta": 101.21}, "sites": [["Cs", "2e", 0.0437, 0.25, 0.0789], ["Cs", "2e", 0.0522, 0.25, 0.4455], ["Cs", "2e", 0.3692, 0.25, 0.9811], ["Cs", "2e", 0.378, 0.25, 0.3253], ["Cs", "2e", 0.4018, 0.25, 0.6343], ["Cs", "2e", 0.7406, 0.25, 0.2162], ["Ga", "2e", 0.8249, 0.25, 0.7206], ["Sb", "2e", 0.0714, 0.25, 0.7675], ["Sb", "2e", 0.6901, 0.25, 0.876], ["Sb", "2e", 0.7127, 0.25, 0.5178]], "relaxed_in": "r²SCAN+rVV10", "starting_structure": "a measured one from the Crystallography Open Database"}, "values": {"energy_to_exchange_two_nearby_atoms_eV": 1.76}, "ground_state": {"method": "r²SCAN+rVV10", "program": "dft", "energy_above_hull_meV_per_atom": 0, "magnetic_order": "none"}, "notes_on_the_results": {"notes": ["The cheapest pair that stays exchanged is Cs3–Sb1 (3.78 Å), whose exchange takes 1.76 eV.", "The exchanged Sb ends 1.7 Å and the exchanged Cs ends 2.1 Å from the site that it was given, so the energy is that of what the swap turns into, and not of a plain pair of antisites. The only distance that shortens by 0.4 Å or more, to under 3.6 Å, is Sb–Sb, from 3.94 to 2.93 Å. In all, 4 Cs and 2 Sb move by 0.8 to 2.1 Å.", "The crystal's gap in r²SCAN+rVV10 is 1.00 eV, and the swap leaves no level deep in it, and no free electrons or holes.", "A learned potential (PET-OMat) gave DFT its first guesses. It also pushed the atoms around this pair to look for other minima, and the lowest that it reached in that way led DFT to a higher form. Also relaxed: Cs3–Ga (6.15 Å) from a pushed guess, 0.16 eV higher; another Cs3–Ga (6.15 Å) from a pushed guess, 0.16 eV higher; Cs5–Sb1 (4.23 Å), 0.29 eV higher; Ga–Sb1 (2.61 Å), 0.32 eV higher; Ga–Sb2 (2.67 Å), 0.35 eV higher; Cs3–Ga (6.15 Å) from its first guess, 0.40 eV higher; another Cs3–Ga (6.15 Å) from its first guess, 0.40 eV higher; Ga–Sb3 (2.62 Å), 0.41 eV higher; Cs6–Sb1 (3.80 Å), 0.59 eV higher; Cs3–Sb1 (3.78 Å) from a pushed guess, 0.82 eV higher; Cs5–Ga (5.69 Å), 0.84 eV higher; Cs3–Sb3 (7.09 Å), 0.95 eV higher; and 14 more. Cs3–Sb2 (3.94 Å), Cs5–Sb2 (3.92 Å), Cs1–Ga (4.18 Å), Cs4–Sb2 (4.09 Å) and Cs4–Ga (3.88 Å) don't count, since on relaxing one of the two atoms goes back to its own site. Further pairs were relaxed only with that potential, which puts Cs6–Ga (6.28 Å), Cs5–Sb3 (3.84 Å), Cs1–Sb1 (4.09 Å) and 17 more higher, though it can misrank them, but can't rule out Cs1–Sb2 (4.28 Å)."]}, "run_times": {"this_property": ["The learned potential PET-OMat, relaxations of a supercell with an antisite pair, 2 runs (60 atoms): 60 s (8 defect positions) and 2.4 min (42 defect positions) on 16 vCPUs (AMD EPYC).", "r²SCAN+rVV10 relaxation in a fixed cell, 33 runs (60 atoms, 3 k-points): from 32 s (5 steps) to 3.2 min (spin-polarised, 9 steps) on 16 vCPUs (AMD EPYC), summing to 42 min.", "r²SCAN+rVV10 single point, 59 runs: from 9 s (20 atoms, 24 k-points) to 87 s (60 atoms, 3 k-points, spin-polarised) on 16 vCPUs (AMD EPYC), summing to 46 min.", "r²SCAN+rVV10 single point (20 atoms, 9 k-points): 16 s on 4 vCPUs (AMD EPYC).", "Together these used 24 vCPU-hours.", "Its runs, timed or not, include those on the perfect crystal."]}}